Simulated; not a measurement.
{"material": "amorphous SiO₂/largely crystalline HfO₂ with an oxide layer of 50% La and 50% Na", "family": "dipole layers between amorphous silica and largely crystalline hafnia", "design": {"dopant": "Na", "codopant": "La", "share": 50}, "added_cations_1e14_per_cm2": {"La": 3.63, "Na": 3.63}, "method": "Learned potentials made this structure. NEP89 quenched the two films, and PET-MAD relaxed them, and then, with every mass set to 25 u, melted the middle of the stack at 5000 K, held it at 3200 K for 4.5 ps, cooled it to 1400 K in 9 ps and then to 100 K, and relaxed it. r²SCAN at 500 eV (PAW, Γ point, dipole correction) then relaxed it for up to 12 steps, towards 0.12 eV/Å. Atoms tagged 0 stayed where the potentials put them, and those tagged 2 moved as one body. The undoped stacks' and crystalline oxides' values were calculated beforehand in the DFT code, with the same PAW files. A threshold shift is the vacuum step of a blank, which is the same stack with a layer of HfO₂, less this stack's.", "check_against_measurements": "This method missed its check: for six elements, differences between mean shifts were 0.32 V off, where 0.25 was allowed and predicting no change gives 0.44. That supports a large change's direction, and not its size. The other quantities are unchecked. No measured shift was compared for Na.", "limits": "There is no silicon channel, gate metal or fixed charge, and the layer was put at the interface by hand. The potentials have no explicit long-range electrostatics. PET-MAD's energies favour large dipoles more than r²SCAN's do, so it probably exaggerates differences between layers. The slab's free faces can set its gap. The melt's height is fixed by an assumed volume for each oxide, which the added thickness mostly repeats.", "note": "This is one small glass. Its step scatters from glass to glass by 0.6 to 1.2 V, depending on the layer, so only the mean of many is a prediction. A state's shares are as the DFT code divides it among the atoms, and another division would give other shares.", "zero_of_the_shifts": "The blank only adds HfO₂ to HfO₂, which should shift nothing, yet its vacuum step lies 0.26 ± 0.05 V from that of the stack with no layer, for an unknown cause. So the zero of these shifts is unsure by about that much, and those from the blank were mostly more negative than the measured ones.", "threshold_shift_of_all_cells_V": {"mean": -1.167, "standard_error": 0.083, "cells": 125, "mean_from_the_stack_with_no_layer": -0.897}, "r2SCAN": {"vacuum_step_hafnia_less_silica_eV": 1.121, "slab_gap_eV": 3.207, "highest_filled_state_shares": {"O": 0.95, "Si": 0.0, "Hf": 0.05, "Na": 0.0, "La": 0.0}, "lowest_empty_state_shares": {"O": 0.72, "Si": 0.24, "Hf": 0.0, "Na": 0.03, "La": 0.0}, "threshold_shift_V": -2.071, "largest_force_left_eV_per_angstrom": 0.085, "dopants": {"La": {"effective_coordination_number": 4.76, "oxygen_bond_angstrom": 2.362, "share_of_its_oxygens_on_Si": 0.16, "share_of_its_oxygens_on_Hf": 0.84}, "Na": {"effective_coordination_number": 4.61, "oxygen_bond_angstrom": 2.414, "share_of_its_oxygens_on_Si": 0.4, "share_of_its_oxygens_on_Hf": 0.65}}, "Si_O_Si_bridges": 45, "oxygens_on_one_Si": 6, "O_O_bonds": 0}, "structure_from_the_learned_potentials": {"cell_angstrom": [10.5, 10.5, 29.0], "elements": "O O O O Si O O Si O O O Si O O Si O O Si O O O O O O O O O O Si O Si O Si O O Si O Si O O O O Si O Si O O Si O O Si Si Si O O Si O O O O O Si Si O Si Si O Si Si Si O O O O O O O O O O Hf Hf Hf Hf Hf O Hf O O Hf Hf O O O O O O O O Hf O O O Hf Hf O Hf O O Hf Hf O Hf O O Hf O O O O O O Hf O O Hf Hf Hf O O Hf Hf Hf O Hf O O O O O O O O O Na La O O O Na La O La Na Na O O O O La", "tags": "0100001010110000100011001011011001110111011010101010100011111110001101102121212122212111221212222211221212211112222121111221121121112222111112211111111111111111", "positions_angstrom": [[1.927, 1.31, 7.76], [6.592, 5.651, 9.72], [3.949, 4.829, 5.988], [0.362, 1.265, 5.639], [1.901, 1.433, 6.127], [4.692, 8.739, 5.504], [0.1, 5.179, 9.663], [2.369, 4.428, 6.118], [10.087, 3.217, 12.52], [0.579, 6.617, 7.562], [2.023, 7.134, 13.01], [5.177, 4.237, 11.923], [9.398, 4.539, 7.339], [5.057, 4.369, 8.189], [8.849, 8.543, 6.184], [2.846, 0.21, 5.612], [0.849, 9.395, 12.062], [0.757, 1.27, 8.876], [10.086, 7.746, 5.463], [2.122, 8.178, 5.983], [8.239, 8.603, 12.796], [10.275, 6.256, 12.086], [7.41, 8.107, 5.551], [7.438, 3.297, 8.565], [3.459, 9.126, 12.002], [5.612, 6.641, 6.798], [4.882, 7.778, 9.534], [0.062, 1.001, 14.399], [5.364, 5.053, 6.758], [1.668, 4.592, 11.681], [3.366, 2.067, 13.038], [6.166, 9.104, 7.622], [8.04, 3.655, 7.088], [1.924, 2.095, 12.295], [4.481, 5.582, 11.221], [8.611, 8.471, 9.336], [9.86, 1.13, 8.071], [0.631, 9.284, 10.476], [6.009, 9.848, 12.178], [0.76, 2.493, 9.997], [2.357, 2.89, 5.565], [9.634, 9.558, 9.946], [10.34, 6.542, 10.497], [6.804, 4.389, 6.277], [0.886, 3.114, 11.582], [1.598, 4.3, 7.574], [6.304, 7.278, 11.758], [5.981, 8.136, 6.315], [7.26, 8.986, 10.084], [1.528, 5.65, 5.364], [4.582, 10.188, 11.522], [9.491, 1.085, 6.484], [6.229, 4.123, 9.3], [8.904, 10.156, 6.032], [3.611, 9.394, 7.81], [0.962, 7.053, 6.045], [4.091, 3.508, 12.862], [0.94, 7.706, 10.142], [8.884, 7.053, 10.06], [1.384, 10.481, 9.699], [5.53, 3.318, 10.531], [7.078, 8.714, 11.73], [5.504, 6.62, 10.498], [8.875, 8.168, 7.758], [4.966, 9.235, 8.701], [0.256, 5.11, 8.077], [6.546, 4.566, 12.631], [1.194, 5.714, 12.792], [3.306, 9.262, 6.211], [2.115, 8.791, 12.912], [4.789, 10.355, 9.875], [8.444, 2.309, 6.264], [2.6, 6.59, 23.574], [6.05, 0.333, 20.039], [2.596, 1.341, 23.577], [0.786, 5.629, 17.668], [6.098, 9.03, 23.633], [3.24, 1.443, 14.502], [4.345, 1.38, 21.623], [5.671, 2.062, 18.074], [9.599, 5.219, 22.103], [4.348, 2.634, 23.207], [0.85, 7.882, 23.205], [9.437, 4.634, 17.762], [7.847, 7.883, 23.204], [6.391, 0.273, 15.393], [1.03, 6.531, 19.49], [9.799, 0.333, 19.828], [7.848, 1.383, 21.622], [0.849, 2.632, 23.206], [0.992, 1.631, 19.439], [2.599, 9.031, 23.636], [2.696, 8.281, 16.628], [0.85, 4.104, 21.817], [0.844, 1.382, 21.621], [2.599, 3.782, 23.634], [9.597, 6.587, 23.575], [7.846, 6.633, 21.62], [6.549, 6.412, 15.345], [10.142, 3.168, 14.632], [6.097, 6.589, 23.575], [9.599, 3.778, 23.628], [2.553, 5.279, 19.99], [2.601, 10.469, 22.108], [9.585, 9.735, 18.023], [6.098, 1.34, 23.577], [6.098, 5.219, 22.104], [2.728, 2.486, 19.035], [9.598, 5.686, 19.822], [7.558, 6.907, 19.526], [4.338, 1.217, 19.292], [7.848, 9.356, 21.817], [6.098, 10.469, 22.107], [9.599, 9.027, 23.628], [6.099, 3.781, 23.632], [6.758, 2.022, 16.264], [4.346, 6.63, 21.618], [4.51, 5.424, 17.653], [6.148, 5.316, 20.031], [2.5, 0.089, 19.992], [5.822, 3.611, 15.594], [4.348, 4.104, 21.817], [4.348, 7.881, 23.205], [8.232, 0.633, 17.41], [2.073, 9.432, 14.364], [7.849, 2.634, 23.205], [2.482, 9.243, 18.34], [6.261, 5.093, 16.789], [4.348, 9.354, 21.818], [8.38, 2.255, 14.99], [1.563, 0.844, 15.553], [4.396, 6.289, 19.448], [9.6, 10.469, 22.105], [0.852, 9.355, 21.818], [2.599, 5.219, 22.104], [7.848, 4.105, 21.816], [8.296, 8.621, 18.929], [9.793, 9.001, 16.074], [4.061, 10.374, 17.831], [2.853, 7.693, 19.493], [7.686, 3.55, 17.556], [9.599, 1.337, 23.578], [0.847, 6.63, 21.62], [1.118, 2.737, 15.945], [6.3, 9.585, 18.078], [7.839, 5.968, 13.738], [5.768, 7.68, 19.069], [0.905, 5.12, 14.23], [1.071, 0.35, 17.613], [2.636, 4.041, 17.416], [8.51, 10.32, 14.606], [4.214, 1.165, 11.968], [7.788, 1.94, 19.373], [4.398, 9.684, 15.5], [3.708, 2.025, 9.662], [0.564, 8.266, 18.463], [10.128, 3.0, 18.84], [9.319, 4.737, 15.696], [7.926, 6.033, 17.779], [0.929, 7.286, 15.898]]}, "structure_after_r2SCAN": {"cell_angstrom": [10.5, 10.5, 29.0], "elements": "O O O O Si O O Si O O O Si O O Si O O Si O O O O O O O O O O Si O Si O Si O O Si O Si O O O O Si O Si O O Si O O Si Si Si O O Si O O O O O Si Si O Si Si O Si Si Si O O O O O O O O O O Hf Hf Hf Hf Hf O Hf O O Hf Hf O O O O O O O O Hf O O O Hf Hf O Hf O O Hf Hf O Hf O O Hf O O O O O O Hf O O Hf Hf Hf O O Hf Hf Hf O Hf O O O O O O O O O Na La O O O Na La O La Na Na O O O O La", "tags": "0100001010110000100011001011011001110111011010101010100011111110001101102121212122212111221212222211221212211112222121111221121121112222111112211111111111111111", "positions_angstrom": [[1.927, 1.31, 7.76], [6.609, 5.699, 9.647], [3.949, 4.829, 5.988], [0.362, 1.265, 5.639], [1.901, 1.433, 6.127], [4.692, 8.739, 5.504], [0.133, 5.157, 9.656], [2.369, 4.428, 6.118], [10.276, 3.253, 12.363], [0.579, 6.617, 7.562], [2.31, 7.124, 12.867], [5.287, 4.292, 11.897], [9.398, 4.539, 7.339], [5.057, 4.369, 8.189], [8.849, 8.543, 6.184], [2.846, 0.21, 5.612], [1.042, 9.338, 12.023], [0.757, 1.27, 8.876], [10.086, 7.746, 5.463], [2.122, 8.178, 5.983], [8.393, 8.482, 12.674], [10.522, 6.252, 12.083], [7.41, 8.107, 5.551], [7.438, 3.297, 8.565], [3.672, 9.178, 11.912], [5.612, 6.641, 6.798], [4.865, 7.782, 9.503], [0.302, 0.926, 14.133], [5.364, 5.053, 6.758], [1.877, 4.621, 11.472], [3.532, 2.136, 12.963], [6.166, 9.104, 7.622], [8.04, 3.655, 7.088], [2.168, 2.137, 12.058], [4.529, 5.599, 11.186], [8.692, 8.425, 9.35], [9.86, 1.13, 8.071], [0.728, 9.258, 10.459], [6.229, 9.908, 12.117], [0.824, 2.535, 9.9], [2.357, 2.89, 5.565], [9.711, 9.516, 9.963], [10.465, 6.532, 10.497], [6.804, 4.389, 6.277], [1.069, 3.164, 11.445], [1.598, 4.3, 7.574], [6.292, 7.32, 11.731], [5.981, 8.136, 6.315], [7.322, 8.916, 10.035], [1.528, 5.65, 5.364], [4.793, 10.259, 11.497], [9.491, 1.085, 6.484], [6.245, 4.15, 9.294], [8.904, 10.156, 6.032], [3.611, 9.394, 7.81], [0.962, 7.053, 6.045], [4.215, 3.594, 12.865], [1.04, 7.694, 10.062], [8.994, 7.017, 10.079], [1.413, 10.502, 9.693], [5.556, 3.343, 10.511], [7.179, 8.674, 11.687], [5.528, 6.649, 10.47], [8.875, 8.168, 7.758], [4.966, 9.235, 8.701], [0.256, 5.11, 8.077], [6.71, 4.609, 12.472], [1.501, 5.689, 12.673], [3.306, 9.262, 6.211], [2.36, 8.779, 12.826], [4.899, 10.394, 9.835], [8.444, 2.309, 6.264], [2.913, 6.376, 23.276], [6.35, 0.116, 19.728], [2.908, 1.127, 23.279], [1.076, 5.405, 17.4], [6.41, 8.816, 23.334], [3.358, 1.531, 14.414], [4.658, 1.167, 21.324], [5.939, 1.914, 17.816], [9.911, 5.005, 21.804], [4.661, 2.42, 22.908], [1.162, 7.669, 22.906], [9.74, 4.431, 17.542], [8.159, 7.669, 22.906], [6.568, 0.171, 15.134], [1.342, 6.328, 19.216], [10.097, 0.117, 19.531], [8.16, 1.169, 21.324], [1.161, 2.419, 22.907], [1.287, 1.435, 19.182], [2.911, 8.817, 23.338], [3.037, 7.984, 16.397], [1.162, 3.89, 21.518], [1.157, 1.168, 21.322], [2.911, 3.568, 23.336], [9.909, 6.373, 23.276], [8.158, 6.419, 21.321], [6.776, 6.366, 15.24], [10.31, 3.056, 14.448], [6.409, 6.376, 23.276], [9.911, 3.565, 23.329], [2.854, 5.075, 19.687], [2.913, 10.255, 21.809], [9.883, 9.521, 17.749], [6.41, 1.127, 23.279], [6.41, 5.006, 21.805], [3.009, 2.267, 18.729], [9.905, 5.472, 19.53], [7.855, 6.716, 19.254], [4.629, 1.006, 19.018], [8.16, 9.142, 21.518], [6.411, 10.256, 21.808], [9.911, 8.813, 23.33], [6.411, 3.567, 23.333], [6.949, 1.916, 16.004], [4.658, 6.417, 21.319], [4.753, 5.2, 17.406], [6.449, 5.119, 19.72], [2.805, -0.119, 19.7], [6.092, 3.544, 15.335], [4.66, 3.89, 21.519], [4.66, 7.668, 22.906], [8.532, 0.397, 17.062], [2.368, 9.425, 14.269], [8.161, 2.42, 22.907], [2.782, 9.033, 18.059], [6.531, 4.957, 16.615], [4.661, 9.14, 21.52], [8.577, 2.13, 14.732], [1.735, 0.762, 15.377], [4.688, 6.105, 19.176], [9.912, 10.255, 21.806], [1.164, 9.142, 21.52], [2.911, 5.005, 21.806], [8.16, 3.892, 21.517], [8.596, 8.417, 18.643], [10.079, 8.822, 15.78], [4.356, 10.168, 17.547], [3.145, 7.51, 19.244], [7.99, 3.356, 17.271], [9.911, 1.123, 23.279], [1.16, 6.416, 21.322], [1.171, 2.625, 15.859], [6.599, 9.376, 17.762], [8.078, 5.93, 13.656], [6.072, 7.461, 18.727], [1.33, 5.006, 14.078], [1.351, 0.145, 17.365], [2.906, 3.856, 17.136], [8.728, 10.214, 14.466], [4.459, 1.232, 11.967], [8.097, 1.699, 19.073], [4.65, 9.418, 15.334], [3.691, 2.044, 9.771], [0.868, 8.048, 18.147], [10.39, 2.791, 18.63], [9.537, 4.689, 15.399], [8.251, 5.834, 17.532], [1.207, 7.072, 15.702]]}, "run_times": ["melt and quench of 2 cells with the learned potential PET-MAD, 64 runs (160 atoms): 2,275 to 6,032 s each on 4 vCPUs (AMD EPYC, Intel Xeon).", "r²SCAN relaxation, 125 runs (160 atoms): 146 to 963 s each on 16 vCPUs (AMD EPYC, Intel Xeon).", "HSE06 single point, 4 runs (160 atoms): 442 to 851 s each on 16 vCPUs (AMD EPYC, Intel Xeon)."]}